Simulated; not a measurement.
{"formula": "NbAuGa", "space_group": "P2_1/m", "property": "relaxed structure and formation energy", "method": {"name": "r²SCAN", "program": "dft", "known_error": "On alloys and other crystals with few anions or none in our tests, it missed measured formation enthalpies by 0.05 eV per atom and volumes by 1.5% on average. Its competing phases and elements may have used any of our builds. Put on one zero, their energies agreed within 0.13 meV per atom in nine of ten, but about one magnetic run in fifty ended in another state."}, "notes": ["A learned potential took the relaxation's first steps, and DFT finished it. No distortion of lower symmetry was looked for, except any that an order of spins or orbitals brings, so the crystal may be unstable against one.", "The values with spin–orbit coupling rest on a further run, with no atom moved. All the others leave it out.", "The hull is built from a list of measured and predicted phases of these elements, in the same method. Most of those were relaxed by a learned potential and then loosely by DFT, which in a few left the potential's cell as it was.", "In our tests the cohesive energies of 22 transition metals missed by 0.4 eV per atom on average, and a compound carries its elements' errors in proportion.", "The states at the Fermi level are averaged over about 0.1 eV.", "The formation energy is relative to bcc Nb, fcc Au and α-Ga.", "Our list of phases has no other structure of this formula, so none was compared."], "structure": {"cell": {"a": 2.983, "b": 4.462, "c": 7.664, "beta": 95.76}, "sites": [["Nb", "2e", 0.1468, 0.25, 0.0988], ["Au", "2e", 0.7248, 0.25, 0.4238], ["Ga", "2e", 0.3601, 0.25, 0.7681]], "relaxed_in": "r²SCAN", "before_relaxation": {"source": "a calculated one from the Alexandria database", "space_group": "P2_1/m", "cell": {"a": 3.003, "b": 4.486, "c": 7.763, "beta": 95.79}, "sites": [["Nb", "2e", 0.1498, 0.25, 0.0988], ["Au", "2e", 0.7298, 0.25, 0.4235], ["Ga", "2e", 0.3531, 0.25, 0.7685]]}}, "values": {"formation_energy_eV_per_atom": -0.27, "energy_above_hull_meV_per_atom": 35, "cohesive_energy_eV_per_atom": 4.5, "band_gap_eV": 0.0, "states_at_fermi_level_per_eV_per_atom": 0.35, "unenhanced_sommerfeld_coefficient_mJ_per_K2_per_mol_of_atoms": 0.81, "density_g_per_cm3": 11.77, "volume_Å3_per_atom": 16.92, "magnetic_order": "none", "formation_energy_with_spin_orbit_eV_per_atom": -0.28, "band_gap_with_spin_orbit_eV": 0.0, "states_at_fermi_level_with_spin_orbit_per_eV_per_atom": 0.34, "dimensions_of_bonding": 3, "is_polar": false, "nearest_neighbours_Å": {"Au–Ga": 2.67, "Nb–Ga": 2.67}, "neighbours": {"Nb": "6 Ga at 2.67 to 3.28 Å, 6 Nb (2 at 2.79, 2 at 2.98 and 2 at 3.51 Å) and 2 Au at 2.88 and 2.90 Å", "Au": "4 Ga (2 at 2.67, 1 at 2.95 and 1 at 3.09 Å), 2 Nb at 2.88 and 2.90 Å and 6 Au (2 at 2.91, 2 at 2.94 and 2 at 2.98 Å) [anticuboctahedron]", "Ga": "4 Au (2 at 2.67, 1 at 2.95 and 1 at 3.09 Å), 5 Nb (1 at 2.67, 2 at 2.81 and 2 at 2.93 Å) and 2 Ga at 2.98 Å"}, "lowest_mixture_of_other_formulas": [{"formula": "Nb3Ga2", "space_group": "P4/mbm", "share_of_atoms": 0.463, "formation_energy_eV_per_atom": -0.449, "structure_is_from": "the Materials Project"}, {"formula": "Au3Ga2", "space_group": "Pnma", "share_of_atoms": 0.37, "formation_energy_eV_per_atom": -0.187, "structure_is_from": "Alexandria"}, {"formula": "NbAu2", "space_group": "P6/mmm", "share_of_atoms": 0.167, "formation_energy_eV_per_atom": -0.168, "structure_is_from": "the Materials Project"}], "energy_above_that_mixture_meV_per_atom": 35}, "notes_on_the_results": {"notes": ["No lower state came from starting with parallel spins."]}, "run_times": {"relaxation_and_ground_state": ["The learned potential PET-MAD, first guess at the structure, which DFT may not use (6 atoms): 10 s on 4 vCPUs (AMD EPYC).", "r²SCAN single point, 5 runs (6 atoms): from 11 s (105 k-points, spin-polarised) to 26 s (910 k-points) on 4 vCPUs (AMD EPYC), summing to 87 s.", "r²SCAN relaxation, 2 runs (6 atoms): 12 s (910 k-points, 6 steps) and 14 s (352 k-points, 9 steps) on 16 vCPUs (AMD EPYC).", "r²SCAN single point with band energies (6 atoms, 462 k-points, bands at 540 k-points): 8 s on 16 vCPUs (AMD EPYC).", "r²SCAN single point with density of states (6 atoms, 200 k-points, 1,600-point k-mesh for the density of states): 10 s on 16 vCPUs (AMD EPYC).", "r²SCAN+SOC single point with density of states (6 atoms, 200 k-points, 1,600-point k-mesh for the density of states): 25 s on 16 vCPUs (AMD EPYC).", "Together these used 25 vCPU-minutes."]}}